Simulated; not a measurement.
{"fragment": "SiH3", "formula": "SiH3", "face": "Mo(110)", "about": "Part of a network of reactions for the thermal atomic layer deposition of Mo on itself. The slab was cut from the crystal at rev-vdW-DF2's lattice (a = 3.149 Å), and is 6.7 Å thick, with its lowest 50% of atoms held. In rev-vdW-DF2's tests of this slab with Cl, CO and an adatom, a finer k-mesh than the energies' moved an energy of adsorption by up to 0.03 eV (1.5%), a wider cell (where the site was the same) by 0.02 eV (0.8%), and more held layers by 0.02 eV (0.9%), where the percentages are of those energies' mean size. ", "method": "Plane-wave PAW DFT. rev-vdW-DF2 made the structures and vibrations, from starts that learned potentials proposed, and r²SCAN+rVV10, optB88-vdW and RPBE are single points on those structures. optB88-vdW is close kin to rev-vdW-DF2, so their agreement shows little, and RPBE has no dispersion, so it binds large fragments too weakly. A star marks what is adsorbed. Each fragment is alone in its cell on a clean face, where a film that grows is crowded and rough. Energies are electronic, with no zero-point energy unless they say so. The slab is Mo64, with its lowest 32 atoms held, in a cell of 1.12 nm² by 22.5 Å, with a dipole correction. Its k-mesh is 2×2 shifted for structures and 3×3 for energies, which are extrapolated from a Gaussian smearing of 0.2 eV. Each energy had a search for lower electronic states. rev-vdW-DF2's also tested for a magnet, and the other methods have spin only where it found one. Free molecules and solids were relaxed in rev-vdW-DF2 too, in cells and meshes of their own, and each method has one cutoff for them and the slab. Atoms count as bonded within 1.22 times the sum of their covalent radii plus 0.1 Å, and hollows of different stacking aren't told apart. Wavenumbers are with the slab held still, so by the reduced mass the stretch of a bond to one of its atoms is too low, by up to about half where that atom is much the lighter.", "search": "The learned potential PET-MAD relaxed 32 starts, which were made by docking it at random sites. It then tried 16 changes to the lowest. Another learned potential relaxed 96 more starts. DFT relaxed 2 of the proposed structures.", "known_errors": ["Against 9 binding energies of H, O and small molecules on Ru, Rh and Ir, derived from measurements, the mean absolute error was 0.33 eV (29% of the mean size) in rev-vdW-DF2, 0.49 (43%) in r²SCAN+rVV10, 0.33 (29%) in optB88-vdW and 0.29 (25%) in RPBE. In rev-vdW-DF2, all of them were too strong. RPBE's error is mostly that of NH₃ and two alkanes, which it binds too weakly or not at all. In rev-vdW-DF2, 7 differences between them of over 0.2 eV (0.61 on average) were 25% off, and 100% had the right sign. So rev-vdW-DF2 missed our pass mark (0.2 eV and 25%, with differences under 50% off and 85% right in sign). Trends between faces are barely tested. No measured case had a halogen, a precursor or a large ligand, or was on Mo or a compound.", "A random 75 early fragments were searched again, about three times as hard and from another seed. In rev-vdW-DF2 that found a state over 0.1 eV lower (3% of a mean formation energy) in 6 of them, by at most 0.8 eV. The larger ones among them had had about 50 to 65 starts on PET-MAD, where later ones have 112."], "first_starts_that_became_something_else_on_PET-MAD": {"SiH* + 2 H*": 11, "SiH2* + H*": 9, "3 H* + Si*": 8}, "formation_energy_eV": {"reaction": "SiH4(g) → SiH3* + 0.5 H2(g)", "rev-vdW-DF2": -2.11, "r²SCAN+rVV10": -2.36, "optB88-vdW": -1.95, "RPBE": -1.61, "range": "0.75 eV, 37% of their mean size (0.41 eV without RPBE)", "signs": "agree"}, "in_rev-vdW-DF2": {"bonded": "Si to 3 Mo; H to 1 Mo (×2)", "bonds_to_the_slab_Å": {"Si1–Mo(s)": [2.53, 2.53, 2.58], "H2–Mo(s)": [1.86], "H4–Mo(s)": [1.86]}, "own_bonds_Å": {"Si1–H2": 1.71, "Si1–H3": 1.5, "Si1–H4": 1.71}, "bader_charge_e": -0.53, "bader_charges_e": {"Si1": 1.18, "H2": -0.55, "H3": -0.62, "H4": -0.55}, "work_function_eV": {"clean": 4.84, "with_it": 4.72}, "d_band_centre_of_the_bonded_atoms_when_clean_eV": -0.21, "largest_move_of_a_slab_atom_Å": 0.09, "wavenumbers_cm-1": "116 214 271 328 330 475 627 1051 1053 1452 1458 2129", "structure_Å": "Si1 0.00 0.00 1.94; H2 -1.60 -0.60 1.85; H3 0.02 -0.02 3.44; H4 0.04 1.71 1.85; Mo(s) 1.45 -1.02 0.07; Mo(s) 0.48 1.60 0.04; Mo(s) -1.35 -0.99 0.04"}, "run_times": ["a search for a fragment's poses with the learned potential PET-MAD (68 atoms): 80 s on 16 vCPUs (AMD EPYC).", "relaxations with a learned potential, and not DFT (68 atoms): 12 s on one shared H100.", "rev-vdW-DF2 relaxation of a slab, 3 runs (64 to 68 atoms): 29 to 53 s each on 16 vCPUs (AMD EPYC).", "rev-vdW-DF2 single point on a slab, with a search for lower electronic states, 3 runs (64 to 68 atoms): 19 to 242 s each on 16 vCPUs (AMD EPYC).", "r²SCAN+rVV10 single point on a slab, with a search for lower electronic states, 2 runs (64 to 68 atoms): 123 to 152 s each on 16 vCPUs (AMD EPYC).", "optB88-vdW single point on a slab, with a search for lower electronic states, 2 runs (64 to 68 atoms): 37 to 44 s each on 16 vCPUs (AMD EPYC).", "RPBE single point on a slab, with a search for lower electronic states, 2 runs (64 to 68 atoms): 30 to 32 s each on 16 vCPUs (AMD EPYC).", "rev-vdW-DF2 force constants of an adsorbate by finite differences in the DFT code (68 atoms): 293 s on 16 vCPUs (AMD EPYC)."]}